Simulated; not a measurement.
{"property": "hyperfine couplings of a paramagnetic defect, as ESR and ENDOR would see them", "host": "zinc-blende GaAs", "formula": "GaAs", "defect": "O on a site of As next to Se on a site of As", "symbol": "O_As–Se_As", "charge": 1, "spin_S": "1/2", "method": "Every coupling is calculated by DFT, and not measured, in the plane-wave PAW program VASP 6.6.1 (a patched build), with the tensors as in Szász, Hornos, Marsman and Gali (Phys. Rev. B 88, 075202). Each is under its method's name: the screened hybrid HSE06; DD-PBE0, an unscreened hybrid with a share of 1/ε∞ = 0.086 of exact exchange (with ε∞ from r²SCAN in our DFT code); the meta-GGA r²SCAN; or the GGA PBEsol. With less exact exchange a trapped carrier tends to spread further. The cell has 216 sites, on r²SCAN's lattice from our DFT code, with one mean-value k-point, a cutoff of 400 eV and the PAW files As_GW, Ga_GW, O and Se_GW. The starting structure and the spin came from an earlier search over sites, shapes and spins, in r²SCAN and HSE06 in our DFT code. HSE06 relaxed it at that spin, aiming at forces under 0.05 eV/Å. Each method was then made self-consistent at that one structure and spin, from HSE06's orbitals. To show the one k-point's error, which is probably smaller in the hybrids, PBEsol was also run on a 2×2×2 Monkhorst–Pack mesh. The contact term includes VASP's perturbative term for the core's polarisation at O, which VASP finds with a GGA's potential in every method. It leaves out the frozen core's polarisation at As, Ga and Se. No quadrupole coupling is given for Ga, as the field gradient there depends too much on the PAW file or on spin–orbit coupling. The calculation is scalar-relativistic, with no spin–orbit coupling, and so has no g shift and no orbital term. It has no vibrations either. Nuclear spins, moments and abundances are from EasySpin's table, after Stone (IAEA INDC(NDS)-0658 and 0650).", "lab_check": "For nuclei other than transition-metal guests' own, the method passed its check against 73 measured couplings of 45 centres: HSE06's median error in a coupling's size was 7%, with 65 within 30%. DD-PBE0's was 7%, r²SCAN's 10% and PBEsol's 19%. HSE06's median error in 16 measured quadrupole couplings' sizes was 8%, and 58 of 71 centres had the point group of their source's model. Signs weren't checked, and many of the measured values were read from abstracts or from others' tables. Another 8 measured centres have no finished calculation.", "known_error": "In tests in HSE06 on a few centres, the largest coupling of the atom with the most spin changed by up to 7% in a cell twice as large (5 centres, in SiC, AlN, Si₃N₄ and HfO₂), by up to 3% with a higher cutoff and finer grids (9 centres), and by under 1% when relaxed further (10). In the first two of those tests, weaker couplings changed by up to 11% and 6%. All of those were at the Γ point. For five more centres in smaller cells of InGaZnO₄, In₂O₃ and ZnO, three of them at a mean-value point, the higher cutoff and finer grids changed none by over 4%. In narrower gaps the spin reaches further, and the errors are larger: for Se⁺ in Si, in PBEsol, 512 sites on a mesh changed the nearest Si's coupling by about 20%, and a weaker one by over a factor of two. Each PAW file was tested on a few small radicals or free ions, against all-electron X2C in PySCF in the same functional, with the coupling's operator by our own code. Each isotope below has VASP's error in a for the worst test with s-like spin, and for the worst with pure p or d spin, whose a comes from polarisation alone, where there was such a test. Those errors are percentages of the all-electron HSE06 value, and a positive one lies on the side away from zero. With p or d spin, much of r²SCAN's and PBEsol's difference from HSE06 in a is this error in the core's treatment, so b and the atoms' spins compare the functionals more fairly. The field gradients weren't tested in that way. Quadrupole couplings of B, Zn, Ga, Ge and In may be somewhat off. Searching 61 defects again, with three times the random moves, found a lower state at 7 of their 183 stable charges (4%).", "definitions": "Couplings are for H = S·A·I, with the state's whole spin S, and include the sign of the isotope's magnetic moment. The isotropic part a is the contact term. The axial part b is half of the dipolar principal value of largest size, so an axial tensor has a + 2b along its axis and a − b across it. At g = 2, 28.0 MHz splits a line by 1 mT. Vzz is the electric field gradient's principal value of largest size, and η is |Vxx − Vyy|/|Vzz|. In the methods other than HSE06, b and Vzz are from the principal values whose axes lie nearest to HSE06's. An atom's spin is the net spin, in electrons, of all the space that is nearer to it than to any other atom, so a vacancy's is shared among its neighbours. The parts by angular momentum are those within its PAW sphere, which misses much of a diffuse orbital and can take in some of a neighbour's. Places are in Å from the defect's middle. They and the axes are in the Cartesian frame of the primitive cell below. A small v is a vacancy.", "notes": ["In the search this charge was never the lowest, at any Fermi level in the gap, so it would be seen only out of equilibrium, as after light or irradiation."], "structure_in_HSE06": {"in_words": "One O lies 0.61 Å from a 4-fold site of As, with 3 Ga at 2.01 to 2.02 Å. One Se lies on a 4-fold site of As, with 4 Ga at 2.54 to 2.58 Å. Those two atoms are 4.60 Å apart.", "atoms_as_element_x_y_z_spin": ["O 1.62 -1.62 -0.18 0.08", "Se -1.62 1.62 0.18 0.05", "Ga 0.14 -2.58 -1.14 0.02", "Ga 2.58 -0.14 -1.14 0.02", "Ga 2.59 -2.59 1.30 0.01", "Ga -3.08 3.08 1.64 0.01", "Ga -0.11 3.02 -1.31 0.00", "Ga -3.03 0.11 -1.31 0.00", "Ga -0.08 0.08 1.57 0.42"]}, "spin_on_all_atoms_by_element": {"HSE06": {"As": 0.29, "Ga": 0.57, "O": 0.08, "Se": 0.05}, "DD-PBE0": {"As": 0.31, "Ga": 0.55, "O": 0.08, "Se": 0.05}, "r²SCAN": {"As": 0.3, "Ga": 0.56, "O": 0.09, "Se": 0.05}, "PBEsol": {"As": 0.33, "Ga": 0.54, "O": 0.08, "Se": 0.05}, "PBEsol on the mesh": {"As": 0.33, "Ga": 0.54, "O": 0.09, "Se": 0.05}}, "isotopes": {"⁷⁷Se": {"I": "1/2", "γ/2π_MHz/T": 8.157, "natural_abundance_percent": 7.63, "tests_on_radicals": {"with s-like spin": {"all_electron_a_in_HSE06_MHz": 1098, "VASP's_error_percent": {"HSE06": 2, "r²SCAN": -3, "PBEsol": 5}}, "with pure p spin": {"all_electron_a_in_HSE06_MHz": -26.3, "VASP's_error_percent": {"HSE06": 36, "r²SCAN": 220, "PBEsol": -86}}, "VASP's_error_in_b_in_HSE06_percent": 2}}, "¹⁷O": {"I": "5/2", "γ/2π_MHz/T": -5.774, "Q_barn": -0.0256, "natural_abundance_percent": 0.038, "tests_on_radicals": {"with s-like spin": {"all_electron_a_in_HSE06_MHz": -275, "VASP's_error_percent": {"HSE06": 3, "r²SCAN": 15, "PBEsol": 6}}, "with pure p spin": {"all_electron_a_in_HSE06_MHz": -58.8, "VASP's_error_percent": {"HSE06": 5, "r²SCAN": 69, "PBEsol": 19}}, "VASP's_error_in_b_in_HSE06_percent": 2}}, "⁶⁹Ga": {"I": "3/2", "γ/2π_MHz/T": 10.248, "Q_barn": 0.171, "natural_abundance_percent": 60.108, "tests_on_radicals": {"with s-like spin": {"all_electron_a_in_HSE06_MHz": 1783, "VASP's_error_percent": {"HSE06": 1, "r²SCAN": -4, "PBEsol": 1}}, "with pure p spin": {"all_electron_a_in_HSE06_MHz": -310, "VASP's_error_percent": {"HSE06": 6, "r²SCAN": 39, "PBEsol": 2}}, "VASP's_error_in_b_in_HSE06_percent": 3}}, "⁷⁵As": {"I": "3/2", "γ/2π_MHz/T": 7.315, "Q_barn": 0.314, "natural_abundance_percent": 100.0, "tests_on_radicals": {"with s-like spin": {"all_electron_a_in_HSE06_MHz": 1127, "VASP's_error_percent": {"HSE06": 2, "r²SCAN": -3, "PBEsol": 3}}, "with pure p spin": {"all_electron_a_in_HSE06_MHz": -25.0, "VASP's_error_percent": {"HSE06": 43, "r²SCAN": 218, "PBEsol": -30}}, "VASP's_error_in_b_in_HSE06_percent": 1}}}, "about_the_shells": "No symmetry was imposed on the runs. The approximate point group has those of the crystal's operations that keep the nearby atoms within 0.07 Å (0.2 Å in a flexible network, if its bonds match), and the main spins and their couplings within 15%, in HSE06 or on a mesh if one was run. Spins and tensors are averaged over it, since the supercell and its k-point often have less symmetry than the defect. Where they split like nuclei by more than that, the group found is too low. A shell is the nuclei of one element that lie about as far from the defect's middle and whose principal values match within about 5% of the largest, by symmetry or by chance. Its values are their mean, and its place, neighbours and axis are those of one of them. Only the defect's own atoms, those with the most spin and the most strongly coupled are given, and none that lies nearly as close to the defect's image in the next cell. The values are for one frozen structure, whose spin can be gathered on fewer atoms than ESR finds. A real centre that hops or tunnels between like distortions shows their average, and one on another of the host's sites may differ.", "approximate_point_group": "Cs", "shells": [{"nucleus": "⁷⁷Se", "count": 1, "role": "the defect's own", "place_Å": "-1.62 1.62 0.18", "from_the_nearest_atom_with_the_most_spin_Å": 2.58, "neighbours": "4 Ga at 2.54 to 2.58 Å", "spin_on_each_atom": {"HSE06": 0.054, "DD-PBE0": 0.052, "r²SCAN": 0.053, "PBEsol": 0.049, "PBEsol on the mesh": 0.048}, "spin_in_its_sphere_in_HSE06": {"s": 0.004, "p": 0.024, "d": 0.003}, "isotropic_a_MHz": {"HSE06": 108, "DD-PBE0": 87.7, "r²SCAN": 113, "PBEsol": 68.4, "PBEsol on the mesh": 90.7}, "axial_b_MHz": {"HSE06": 21.9, "DD-PBE0": 21.4, "r²SCAN": 22.3, "PBEsol": 20.0, "PBEsol on the mesh": 18.6}, "principal_values_in_HSE06_MHz": [152, 88.2, 84.3], "axis_of_b_in_HSE06": "0.65 -0.65 0.39"}, {"nucleus": "¹⁷O", "count": 1, "role": "the defect's own", "place_Å": "1.62 -1.62 -0.18", "from_the_nearest_atom_with_the_most_spin_Å": 2.98, "neighbours": "3 Ga at 2.01 to 2.02 Å", "spin_on_each_atom": {"HSE06": 0.083, "DD-PBE0": 0.083, "r²SCAN": 0.085, "PBEsol": 0.083, "PBEsol on the mesh": 0.085}, "spin_in_its_sphere_in_HSE06": {"s": 0.011, "p": 0.035}, "isotropic_a_MHz": {"HSE06": -99.6, "DD-PBE0": -103, "r²SCAN": -101, "PBEsol": -109, "PBEsol on the mesh": -104}, "core's_part_of_a_in_HSE06_MHz": 4.27, "axial_b_MHz": {"HSE06": -7.35, "DD-PBE0": -7.17, "r²SCAN": -7.95, "PBEsol": -6.64, "PBEsol on the mesh": -7.18}, "principal_values_in_HSE06_MHz": [-114, -92.4, -92.2], "axis_of_b_in_HSE06": "0.62 -0.62 -0.48", "quadrupole_coupling_eQVzz/h_MHz": {"HSE06": 6.96, "DD-PBE0": 6.59, "r²SCAN": 6.7, "PBEsol": 6.24, "PBEsol on the mesh": 6.21}, "η_in_HSE06": 0.01}, {"nucleus": "⁶⁹Ga", "count": 1, "role": "the one with the most spin in HSE06", "place_Å": "-0.08 0.08 1.57", "neighbours": "2 As at 2.46 Å and 1 Se at 2.58 Å", "spin_on_each_atom": {"HSE06": 0.417, "DD-PBE0": 0.374, "r²SCAN": 0.404, "PBEsol": 0.337, "PBEsol on the mesh": 0.341}, "spin_in_its_sphere_in_HSE06": {"s": 0.155, "p": 0.182, "d": -0.001}, "isotropic_a_MHz": {"HSE06": 2469, "DD-PBE0": 2177, "r²SCAN": 2368, "PBEsol": 1892, "PBEsol on the mesh": 1912}, "axial_b_MHz": {"HSE06": 75.0, "DD-PBE0": 67.5, "r²SCAN": 75.7, "PBEsol": 59.8, "PBEsol on the mesh": 60.8}, "principal_values_in_HSE06_MHz": [2619, 2395, 2392], "axis_of_b_in_HSE06": "-0.46 0.46 0.76"}, {"nucleus": "⁷⁵As", "count": 2, "place_Å": "-1.60 -1.24 3.00", "from_the_nearest_atom_with_the_most_spin_Å": 2.46, "neighbours": "4 Ga at 2.44 to 2.46 Å", "spin_on_each_atom": {"HSE06": 0.085, "DD-PBE0": 0.082, "r²SCAN": 0.083, "PBEsol": 0.075, "PBEsol on the mesh": 0.077}, "spin_in_its_sphere_in_HSE06": {"s": 0.005, "p": 0.039, "d": 0.002}, "isotropic_a_MHz": {"HSE06": 113, "DD-PBE0": 98.0, "r²SCAN": 114, "PBEsol": 88.3, "PBEsol on the mesh": 79.0}, "axial_b_MHz": {"HSE06": 27.9, "DD-PBE0": 26.6, "r²SCAN": 27.8, "PBEsol": 24.1, "PBEsol on the mesh": 25.3}, "principal_values_in_HSE06_MHz": [169, 87.7, 83.4], "axis_of_b_in_HSE06": "-0.60 -0.44 0.67", "quadrupole_coupling_eQVzz/h_MHz": {"HSE06": 26.9, "DD-PBE0": 29.0, "r²SCAN": 27.0, "PBEsol": 30.9, "PBEsol on the mesh": 31.4}, "η_in_HSE06": 0.43}, {"nucleus": "⁶⁹Ga", "count": 2, "place_Å": "-0.18 3.00 4.43", "from_the_nearest_atom_with_the_most_spin_Å": 4.09, "neighbours": "4 As at 2.44 to 2.46 Å", "spin_on_each_atom": {"HSE06": 0.025, "DD-PBE0": 0.025, "r²SCAN": 0.025, "PBEsol": 0.025, "PBEsol on the mesh": 0.024}, "spin_in_its_sphere_in_HSE06": {"s": 0.006, "p": 0.013, "d": 0.004}, "isotropic_a_MHz": {"HSE06": 88.6, "DD-PBE0": 89.3, "r²SCAN": 89.1, "PBEsol": 88.9, "PBEsol on the mesh": 76.8}, "axial_b_MHz": {"HSE06": 6.44, "DD-PBE0": 6.19, "r²SCAN": 6.77, "PBEsol": 5.72, "PBEsol on the mesh": 5.66}, "principal_values_in_HSE06_MHz": [101, 83.1, 81.2], "axis_of_b_in_HSE06": "0.74 -0.51 -0.44"}, {"nucleus": "⁷⁵As", "count": 2, "caution": "Some of these results are doubtful; see the notes after them.", "place_Å": "-4.42 -1.26 5.83", "from_the_nearest_atom_with_the_most_spin_Å": 6.22, "neighbours": "4 Ga at 2.45 to 2.46 Å", "spin_on_each_atom": {"HSE06": 0.018, "DD-PBE0": 0.019, "r²SCAN": 0.02, "PBEsol": 0.019, "PBEsol on the mesh": 0.021}, "spin_in_its_sphere_in_HSE06": {"s": 0.002, "p": 0.009}, "isotropic_a_MHz": {"HSE06": 42.6, "DD-PBE0": 44.0, "r²SCAN": 45.4, "PBEsol": 46.8, "PBEsol on the mesh": 40.6}, "axial_b_MHz": {"HSE06": 6.23, "DD-PBE0": 6.37, "r²SCAN": 6.72, "PBEsol": 6.18, "PBEsol on the mesh": 6.97}, "principal_values_in_HSE06_MHz": [55.1, 37.0, 35.8], "axis_of_b_in_HSE06": "-0.58 -0.50 0.64", "quadrupole_coupling_eQVzz/h_MHz": {"HSE06": -6.0, "DD-PBE0": -7.2, "r²SCAN": -6.37, "PBEsol": -8.56, "PBEsol on the mesh": -2.47}, "η_in_HSE06": 0.4, "notes_on_the_results": {"caution": ["Between the one k-point and the mesh, PBEsol differs by over a third in this shell's quadrupole coupling, so every method is rough there."]}}, {"nucleus": "⁷⁵As", "count": 1, "caution": "Some of these results are doubtful; see the notes after them.", "place_Å": "-4.43 4.43 0.14", "from_the_nearest_atom_with_the_most_spin_Å": 6.32, "neighbours": "4 Ga at 2.43 to 2.46 Å", "spin_on_each_atom": {"HSE06": 0.013, "DD-PBE0": 0.013, "r²SCAN": 0.013, "PBEsol": 0.013, "PBEsol on the mesh": 0.013}, "spin_in_its_sphere_in_HSE06": {"s": 0.001, "p": 0.007}, "isotropic_a_MHz": {"HSE06": 17.4, "DD-PBE0": 15.8, "r²SCAN": 18.3, "PBEsol": 15.4, "PBEsol on the mesh": 25.5}, "axial_b_MHz": {"HSE06": 4.63, "DD-PBE0": 4.88, "r²SCAN": 5.04, "PBEsol": 4.88, "PBEsol on the mesh": 4.12}, "principal_values_in_HSE06_MHz": [26.6, 13.0, 12.5], "axis_of_b_in_HSE06": "0.64 -0.64 0.43", "quadrupole_coupling_eQVzz/h_MHz": {"HSE06": 19.0, "DD-PBE0": 19.2, "r²SCAN": 18.7, "PBEsol": 19.5, "PBEsol on the mesh": 12.6}, "η_in_HSE06": 0.08, "notes_on_the_results": {"caution": ["Between the one k-point and the mesh, PBEsol differs by over a third in this shell's quadrupole coupling, so every method is rough there."]}}, {"nucleus": "⁷⁵As", "count": 1, "caution": "Some of these results are doubtful; see the notes after them.", "place_Å": "-7.25 7.25 0.14", "from_the_nearest_atom_with_the_most_spin_Å": 10.24, "neighbours": "4 Ga at 2.45 to 2.47 Å", "spin_on_each_atom": {"HSE06": 0.004, "DD-PBE0": 0.005, "r²SCAN": 0.005, "PBEsol": 0.006, "PBEsol on the mesh": 0.005}, "spin_in_its_sphere_in_HSE06": {"p": 0.002}, "isotropic_a_MHz": {"HSE06": 7.23, "DD-PBE0": 9.11, "r²SCAN": 8.71, "PBEsol": 12.3, "PBEsol on the mesh": 12.2}, "axial_b_MHz": {"HSE06": 1.59, "DD-PBE0": 1.97, "r²SCAN": 1.89, "PBEsol": 2.28, "PBEsol on the mesh": 1.01}, "principal_values_in_HSE06_MHz": [10.4, 5.67, 5.6], "axis_of_b_in_HSE06": "0.65 -0.65 0.39", "quadrupole_coupling_eQVzz/h_MHz": {"HSE06": -9.12, "DD-PBE0": -9.75, "r²SCAN": -9.43, "PBEsol": -10.4, "PBEsol on the mesh": -5.07}, "η_in_HSE06": 0.25, "notes_on_the_results": {"caution": ["Between the one k-point and the mesh, PBEsol differs by over a third in this shell's quadrupole coupling, so every method is rough there."]}}], "agreement_between_methods": {"about": "Each is against HSE06. The overlap is 1 − Σ|s − s′|/Σ(|s| + |s′|) over all atoms, and is 1 where their spins are the same. The counts and the mean are over the shells above that have a principal value of 5 MHz or more in HSE06, and the mean is of the changes' sizes, in the principal value whose axis lies nearest to that of HSE06's largest.", "DD-PBE0": {"overlap_of_the_atoms'_spins": 0.95, "shells_with_the_same_sign_of_a": "8 of 8", "same_strongest_shell": true, "mean_change_in_the_largest_principal_value_percent": 9}, "r²SCAN": {"overlap_of_the_atoms'_spins": 0.98, "shells_with_the_same_sign_of_a": "8 of 8", "same_strongest_shell": true, "mean_change_in_the_largest_principal_value_percent": 6}, "PBEsol": {"overlap_of_the_atoms'_spins": 0.89, "shells_with_the_same_sign_of_a": "8 of 8", "same_strongest_shell": true, "mean_change_in_the_largest_principal_value_percent": 19}}, "host_crystal": {"space_group": "F-43m", "primitive_cell_Å": ["2.8340 -2.8341 0.0000", "-2.8340 0.0000 -2.8340", "2.8340 2.8341 0.0000"], "supercell_matrix": [[3, 6, 3], [3, 0, 3], [3, 0, -3]], "nearest_image_Å": 17}, "run_times": ["a rough start in PBEsol or PBEsol+U, an HSE06 relaxation, and the couplings in HSE06 and then in the three other methods, and in PBEsol on a mesh, in VASP (216 atoms): 7,229 s on 32 vCPUs (Intel Xeon)."]}